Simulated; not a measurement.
{"formula": "MnNi3", "space_group": "Pmmm", "property": "plasma frequency and Fermi velocity", "method": {"name": "r²SCAN", "program": "The DFT code and BoltzTraP2 26.3.1", "known_error": "In our tests on 28 metals, its plasma frequencies missed the measured ones by 13% in the median and were mostly too high, most of all in the magnets Fe and FeSn, at 1.7 and 2.6 times the measured."}, "notes": ["BoltzTraP2 interpolated the bands from 714 irreducible k-points. The sums over the Fermi surface are at 300 K, without spin–orbit coupling. The plasma frequency is Drude's, unscreened. All electrons are taken to have one mean free path λ, which isn't calculated. Correlations that make electrons heavier are left out.", "These are the figures of the magnetic order that is given, and can change much with that order.", "The remaining notes are on the crystal's structure and ground state.", "r²SCAN can give a metal moments that are too large, or that the real one lacks, and can choose the wrong order."], "structure": {"cell": {"a": 2.581, "b": 3.432, "c": 5.096}, "sites": [["Mn", "1a", 0, 0, 0], ["Ni", "1c", 0, 0, 0.5], ["Ni", "2t", 0.5, 0.5, 0.2621]], "relaxed_in": "r²SCAN", "starting_structure": "a calculated one from the Alexandria database"}, "values": {"plasma_frequency_eV": 5.84, "rms_fermi_velocity_1e5_m_per_s": 4.69, "resistivity_times_mean_free_path_1e-16_ohm_m2": 8.52, "lowest_plasma_frequency_eV": 5.43, "highest_plasma_frequency_eV": 6.56, "resistivity_times_mean_free_path_along_best_axis_1e-16_ohm_m2": 5.75, "resistivity_times_mean_free_path_along_worst_axis_1e-16_ohm_m2": 11.7, "spin_polarisation_of_current_percent": 58}, "ground_state": {"method": "r²SCAN", "program": "dft", "energy_above_hull_meV_per_atom": 93, "magnetic_order": "ferromagnetic"}, "notes_on_the_results": {"notes": ["The plasma frequency is 6.56 eV along a, 5.46 along c and 5.43 along b, with a root mean square of 5.84.", "The resistivity times λ is 5.75 × 10⁻¹⁶ Ω m² along a, 10.8 along b and 11.7 along c, with a harmonic mean of 8.52.", "The mean plasma frequency is 5.19 eV for the majority spin and 2.67 eV for the minority spin, which add in squares. In these sums the two spins have 0.16 and 0.51 states per eV and atom, with root-mean-square velocities of 8.64 and 2.44 × 10⁵ m/s. With one relaxation time, the current's spin polarisation is 58%, in favour of the majority spin.", "The remaining notes are on the crystal's structure and ground state.", "The crystal lies 93 meV per atom above another structure of this formula, a measured one (COD 1523338) in space group Pm-3m."]}, "run_times": {"this_property": ["r²SCAN single point with band energies, 3 runs (4 atoms, 4,536 k-points, spin-polarised): from 11 s (bands at 320 k-points) to 21 s (bands at 714 k-points) on 16 vCPUs, summing to 47 s.", "BoltzTraP2, band interpolation and Boltzmann transport, 2 runs (4 atoms, 13 bands): 28 s (714 irreducible k-points) and 35 s (272 irreducible k-points) on 4 vCPUs (AMD EPYC).", "Together these used 17 vCPU-minutes."]}}